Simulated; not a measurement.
{"formula": "BiNbO4", "space_group": "P-1", "property": "band gap under pressure", "method": {"name": "r²SCAN, from cells of slightly less and more volume with the shape and atoms relaxed, at 0 K", "program": "dft", "known_error": "In our tests of r²SCAN on nine mostly stiff crystals without moments, the gap's dE/d ln V was on average 1.0 eV from the measured one and its dE/dP 7 meV per GPa, though a soft crystal's error per GPa can be many times that."}, "notes": ["The slopes leave out spin–orbit coupling, which can change them.", "The remaining notes are on the crystal's structure and ground state.", "A real form can lie above another if it is made at high pressure or temperature. DFT can also misrank two forms, as r²SCAN puts rutile above anatase, and hcp Co above bcc.", "With spin–orbit coupling a gap in r²SCAN is usually too narrow, so it needn't be nearer the real one than the gap without."], "caution": "The crystal's structure or ground state is in some doubt; see the notes after the results.", "values": {"gap_slope_with_pressure_meV_per_GPa": -41.1, "gap_slope_with_log_volume_eV": 3.52, "least_direct_gap_slope_with_log_volume_eV": 3.43, "hydrostatic_bulk_modulus_GPa": 85.7}, "structure": {"cell": {"a": 5.543, "b": 7.651, "c": 7.973, "alpha": 77.78, "beta": 89.75, "gamma": 92.86}, "sites": [["Bi", "2i", 0.2167, 0.1667, 0.1263], ["Bi", "2i", 0.2652, 0.122, 0.6281], ["Nb", "2i", 0.255, 0.6747, 0.1779], ["Nb", "2i", 0.2768, 0.6554, 0.6783], ["O", "2i", 0.0387, 0.8443, 0.6472], ["O", "2i", 0.0625, 0.4534, 0.7177], ["O", "2i", 0.0585, 0.894, 0.1765], ["O", "2i", 0.2009, 0.6705, 0.9515], ["O", "2i", 0.3434, 0.6807, 0.4473], ["O", "2i", 0.421, 0.4481, 0.2285], ["O", "2i", 0.46, 0.17, 0.8612], ["O", "2i", 0.4941, 0.1039, 0.322]], "relaxed_in": "r²SCAN", "starting_structure": "a measured one from the Crystallography Open Database"}, "ground_state": {"method": "r²SCAN", "program": "dft", "energy_above_hull_meV_per_atom": 8, "band_gap_eV": 3.05, "band_gap_with_spin_orbit_eV": 2.94, "magnetic_order": "none"}, "notes_on_the_results": {"notes": ["With 2% less and more volume (steps of 0.02 in ln V), and the shape and atoms relaxed, the pressure changes by +1.86 and −1.57 GPa, which is a bulk modulus of 85.7 GPa. Each 1% of volume changes a by 0.19%, b by 0.30% and c by 0.50%, and the angles too.", "The r²SCAN gap changes by −76 meV when squeezed and by +64 meV when stretched, so dE/d ln V is 3.52 eV and dE/dP is −41.1 meV per GPa.", "The least direct gap changes by −75 meV when squeezed and by +63 meV when stretched, so its dE/d ln V is 3.43 eV and its dE/dP is −40.0 meV per GPa.", "The remaining notes are on the crystal's structure and ground state.", "The crystal lies 8 meV per atom above another structure of this formula, a measured one (COD 1532718) in space group Pnna.", "Without spin–orbit coupling, a wide gap in r²SCAN of an oxide of Bi is typically within about 10% of the measured edge of absorption."]}, "run_times": {"this_property": ["r²SCAN relaxation in a fixed cell, 11 runs (24 atoms, 120 k-points): from 32 s (3 steps) to 7.0 min (11 steps) on 16 vCPUs, summing to 37 min.", "r²SCAN single point with band energies, 3 runs (24 atoms): from 8 s (24 k-points, bands at 68 k-points) to 26 s (30 k-points, bands at 68 k-points) on 16 vCPUs (AMD EPYC), summing to 45 s.", "Together these used 10 vCPU-hours."]}}